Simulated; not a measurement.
{"series": "O on As in GaAs", "what_changes": "the dopant's concentration, and with it the shape of its ordered array", "about": "These values are gathered from the members' own records, and the series may have further members that aren't given here. A pair of members is compared in the methods that have both. The methods disagree on it if two put it in opposite orders, each by more than any stated margin, and it's otherwise too close to tell if one is within that margin. Signs are counted likewise. A percentage is null where the mean size is within the margin. Agreement between methods doesn't show that they're right.", "quantities": [{"quantity": "free electrons for each dopant, with holes negative", "methods_and_checks": ["Plane-wave PAW calculations in VASP 6.6.1 (our patched build) of ordered supercells with the undoped lattice, on r²SCAN's structures (with rVV10 in a layered host), with no spin–orbit coupling. Our own script unfolds their bands onto the host's."], "members": [{"member": "1.56% of the As sites (3.4×10²⁰ cm⁻³)", "note": "In r²SCAN, TASK and LAK a band edge isn't well defined.", "r²SCAN": 0.0, "TASK": 0.0, "LAK": 0.0}, {"member": "3.12% of the As sites (6.9×10²⁰ cm⁻³)", "note": "In HSE06, r²SCAN, TASK and LAK its carriers are neither clearly free nor clearly bound. In HSE06, r²SCAN, TASK and LAK a band edge isn't well defined."}, {"member": "3.7% of the As sites (8.1×10²⁰ cm⁻³)", "note": "In HSE06 and r²SCAN its carriers are neither clearly free nor clearly bound. In HSE06, r²SCAN, TASK and LAK a band edge isn't well defined.", "TASK": 0.0, "LAK": 0.0}, {"member": "6.25% of the As sites (1.4×10²¹ cm⁻³)", "note": "In HSE06, r²SCAN, TASK and LAK its carriers are neither clearly free nor clearly bound. In HSE06, r²SCAN, TASK and LAK a band edge isn't well defined."}], "agreement": {"margin": 0.15, "all methods": {"on_each_member's_sign": {"agree": 0, "disagree": 0, "too_close_to_tell": 2}, "on_each_pair's_order": {"agree": 0, "disagree": 0, "too_close_to_tell": 1}}, "LAK against TASK": {"on_each_member's_sign": {"agree": 0, "disagree": 0, "too_close_to_tell": 2}, "on_each_pair's_order": {"agree": 0, "disagree": 0, "too_close_to_tell": 1}, "mean_difference": 0.0, "mean_absolute_difference_as_percent_of_the_mean_size": null, "mean_absolute_difference_in_changes_between_members_as_percent_of_their_mean_size": null}}}, {"quantity": "the lattice's mean linear strain over the dopants' density, in Å³", "methods_and_checks": ["r²SCAN in VASP 6.6.1 (our patched build): the stress of an ordered supercell, relaxed at the undoped lattice, over the host's stiffness. Against measured lattices, for 17 dopants in Si, Ge, diamond, GaAs, GaSb and two oxides, the median error in the strain over the dopants' density was 0.25 Å³, or 9%, with every sign right, which passed our check. In those oxides, Nb's in SrTiO₃ was 1% too large, and Sn's in In₂O₃ 37% too small. It has no layered host."], "members": [{"member": "1.56% of the As sites (3.4×10²⁰ cm⁻³)", "note": "In r²SCAN, TASK and LAK a band edge isn't well defined.", "r²SCAN": -6.7}, {"member": "3.12% of the As sites (6.9×10²⁰ cm⁻³)", "note": "In HSE06, r²SCAN, TASK and LAK its carriers are neither clearly free nor clearly bound. In HSE06, r²SCAN, TASK and LAK a band edge isn't well defined.", "r²SCAN": -6.71}, {"member": "3.7% of the As sites (8.1×10²⁰ cm⁻³)", "note": "In HSE06 and r²SCAN its carriers are neither clearly free nor clearly bound. In HSE06, r²SCAN, TASK and LAK a band edge isn't well defined.", "r²SCAN": -6.52}, {"member": "6.25% of the As sites (1.4×10²¹ cm⁻³)", "note": "In HSE06, r²SCAN, TASK and LAK its carriers are neither clearly free nor clearly bound. In HSE06, r²SCAN, TASK and LAK a band edge isn't well defined.", "r²SCAN": -6.67}]}]}